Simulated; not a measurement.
{"step": "Ti(CH3)(Cp)* → Ti(Cp)* + CH3*", "abbreviations": {"Cp": "cyclopentadienyl, C5H5"}, "face": "TiN(100)", "about": "Part of a network of reactions for the thermal atomic layer deposition of TiN on itself. The slab was cut from the crystal at rev-vdW-DF2's lattice (a = 4.230 Å), and is 6.4 Å thick, with its lowest 50% of atoms held and N and Ti outermost. In rev-vdW-DF2 it had the lowest surface energy of 6 endings with the film's own formula, of 6 low-index faces that aren't polar, each in its smallest cell. In rev-vdW-DF2's tests of this slab with Cl, CO and an adatom, a finer k-mesh than the energies' moved an energy of adsorption by up to 0.03 eV (1.4%), a wider cell (where the site was the same) by 0.010 eV (0.5%), and more held layers by 0.12 eV (6.2%), where the percentages are of those energies' mean size. Its low work function can bring the program's warning of density in the vacuum, but 7.5 Å more vacuum moved the energies of NH₃, NH₂ and Br by under 0.001 eV (0.1% of their binding). Vibrations are taken on a rigid slab, so by the reduced mass the stretch of a bond to one of its N, other than H's, can be a quarter or more too low.", "method": "Plane-wave PAW DFT in our DFT code. rev-vdW-DF2 made the structures and vibrations, from starts that learned potentials proposed, and r²SCAN+rVV10, optB88-vdW and RPBE are single points on those structures. optB88-vdW is close kin to rev-vdW-DF2, so their agreement shows little, and RPBE has no dispersion, so it binds large fragments too weakly. A star marks what is adsorbed. Each fragment is alone in its cell on a clean face, where a film that grows is crowded and rough. Energies are electronic, with no zero-point energy unless they say so. The slab is Ti48N48, with its lowest 48 atoms held, in a cell of 1.07 nm² by 25 Å, with a dipole correction. Its k-mesh is 2×2 shifted for structures and 3×3 for energies, which are extrapolated from a Gaussian smearing of 0.2 eV. Each energy had a search for lower electronic states. rev-vdW-DF2's also tested for a magnet, and the other methods have spin only where it found one. Wavenumbers are with the slab held still, so by the reduced mass the stretch of a bond to one of its atoms is too low, by up to about half where that atom is much the lighter. Reactants and products are each at their lowest found, and apart, from runs that aren't among those timed here. Atoms count as bonded within 1.22 times the sum of their covalent radii plus 0.1 Å, and hollows of different stacking aren't told apart.", "search": "The learned potential PET-MAD began 18 scans and 40 guesses with the bonds half made, and refined the lowest, which it also tried at 24 other places. Another learned potential climbed from 32 copies of the lowest tops. DFT tried 3 of the lowest paths, and a lower one may exist. Moves between sites and conformers are taken to be faster than the step. One calculator jumped between all these structures, which is the likely cause of any warning on its trajectory's energy.", "known_errors": ["Against 15 barriers of small molecules on Ru, Rh, Ir and NiAl, derived from measurements (three are those of functionals that match molecular beams, one of them RPBE), the mean absolute error was 0.41 eV (46% of the mean size) in rev-vdW-DF2, 0.50 (55%) in r²SCAN+rVV10, 0.35 (39%) in optB88-vdW and 0.16 (18%) in RPBE. On average rev-vdW-DF2 put the 7 from the gas 0.56 eV (77%) too low, the 5 splittings on the surface 0.29 eV (31%) too low and the 3 recombinations 0.28 eV (22%) too high. In rev-vdW-DF2, 29 differences between them of over 0.2 eV (0.87 on average) were 58% off, and 86% had the right sign. So rev-vdW-DF2 missed our pass mark (0.2 eV and 25%, with differences under 50% off and 85% right in sign). RPBE met it. Trends between faces are barely tested. No measured case had a halogen, a precursor or a large ligand, or was on Mo or a silicide.", "In all 26 whole reactions that were checked against tabulated enthalpies (of metal halides, carbonyls and RuO₄), all four methods put the way from the gaseous precursor to the film too far uphill, by a mean 1.6 to 1.9 eV a molecule (47% to 57% of the mean size). Their spread doesn't show this error, and how it's shared among the steps is unknown.", "A random 162 steps were searched again on PET-MAD alone, about three times as hard and from another seed. In rev-vdW-DF2 its top was over 0.1 eV lower (about 14% of a typical barrier) in 24, and that much higher in 11. Only 10 of the lower ones were converged saddles that lead to the products, and those were at most 0.5 eV lower.", "As a test of the program alone, VASP made r²SCAN+rVV10 single points on the same structures for 1099 steps of smaller fragments without spin. Its barriers differed from our DFT code's by a mean 0.004 eV (0.6% of their mean size), and by at most 0.03."], "outcome": "The top is a saddle that was converged on DFT's forces, with a negative curvature along its mode. DFT relaxations from its two sides gave the structures before and after it. Those could stop at 0.05 eV/Å, so either may be a shelf and no true minimum.", "top_above_the_reactants_eV": {"rev-vdW-DF2": 1.25, "r²SCAN+rVV10": 1.25, "optB88-vdW": 1.19, "RPBE": 1.02, "range": "0.23 eV, 20% of their mean size (0.06 eV without RPBE)"}, "reaction_energy_eV": {"rev-vdW-DF2": 1.2, "r²SCAN+rVV10": 1.05, "optB88-vdW": 1.13, "RPBE": 0.63, "range": "0.57 eV, 57% of their mean size (0.15 eV without RPBE)", "signs": "agree"}, "rates": {"about": "By transition-state theory, at kT/h over the highest in free energy of the top and the two sides, with no tunnelling, diffusion or count of equivalent paths. Where two fragments meet, a constant is per site, and is to be multiplied by both coverages. The adsorbate's atoms vibrate harmonically on a rigid slab, with imaginary modes and those under 50 cm⁻¹ raised to that, which understates the entropy of what is loosely bound.", "°C": [200, 300, 400], "forward": {"rev-vdW-DF2_zero_point_change_to_the_top_eV": -0.01, "rev-vdW-DF2_prefactor_over_the_top_at_300_°C_per_s": "1.3e+13", "log10_rate_constant_per_s": {"rev-vdW-DF2": [-0.2, 2.2, 3.8], "r²SCAN+rVV10": [-0.2, 2.2, 3.8], "optB88-vdW": [0.5, 2.7, 4.3], "RPBE": [2.3, 4.2, 5.6], "range": [2.5, 2.0, 1.8], "range_without_RPBE": [0.7, 0.5, 0.5]}}, "backward": {"rev-vdW-DF2_zero_point_change_to_the_top_eV": -0.01, "rev-vdW-DF2_prefactor_over_the_top_at_300_°C_per_s": "6.4e+11", "log10_rate_constant_per_s": {"rev-vdW-DF2": [11.4, 11.5, 11.5], "r²SCAN+rVV10": [9.8, 10.1, 10.4], "optB88-vdW": [11.3, 11.4, 11.4], "RPBE": [7.8, 8.5, 9.0], "range": [3.6, 3.0, 2.5], "range_without_RPBE": [1.6, 1.4, 1.1]}}}, "in_rev-vdW-DF2": {"apart": {"Ti(CH3)(Cp)*": "Ti to 1 N and 4 Ti; C to 1 Ti", "Ti(Cp)*": "Ti to 1 N and 4 Ti", "CH3*": "C to 1 Ti"}, "along_the_path": {"before": {"eV_against_the_top_on_the_structures_mesh": -1.26, "parting_Ti1–C2_Å": 2.15, "bonded": "Ti to 1 N and 4 Ti; C to 1 Ti"}, "top": {"eV_against_the_top_on_the_structures_mesh": 0.0, "parting_Ti1–C2_Å": 3.27, "bonded": "Ti to 2 N and 2 Ti; C to 1 Ti"}, "after": {"eV_against_the_top_on_the_structures_mesh": -0.01, "parting_Ti1–C2_Å": 3.56, "bonded": "Ti to 2 N and 2 Ti; C to 1 Ti"}}, "at_the_top": {"bonds_to_the_slab_Å": {"Ti1–N(s)": [2.04, 2.3], "Ti1–Ti(s)": [2.54, 2.56], "C2–Ti(s)": [2.21]}, "own_bonds_Å": {"Ti1–C6": 2.41, "Ti1–C8": 2.36, "C6–C8": 1.42, "Ti1–C10": 2.33, "C8–C10": 1.42, "Ti1–C12": 2.37, "C10–C12": 1.43, "Ti1–C14": 2.42, "C6–C14": 1.42, "C12–C14": 1.42}, "bader_charge_e": 0.11, "bader_charges_e": {"Ti1": 1.26, "C2": -0.43, "C6": -0.15, "C8": -0.15, "C10": -0.18, "C12": -0.16, "C14": -0.13}, "work_function_eV": {"clean": 3.17, "with_it": 3.64}, "d_band_centre_of_the_bonded_atoms_when_clean_eV": 0.79, "moment_of_the_cell_μB": 0.53, "largest_move_of_a_slab_atom_Å": 0.27, "wavenumbers_cm-1": "37 42 58 75 113 125 154 166 188 276 319 373 381 475 538 590 593 745 758 767 822 826 852 861 993 998 1042 1048 1101 1112 1240 1347 1350 1383 1390 1412 1417 2889 2948 2974 3097 3122 3134 3143 3150", "structure_Å": "Ti1 0.00 0.00 1.73; C2 0.31 3.20 2.32; H3 -0.69 3.13 2.78; H4 0.97 2.48 2.84; H5 0.72 4.20 2.57; C6 -1.34 -0.88 3.54; H7 -2.43 -0.91 3.50; C8 -0.55 0.20 4.02; H9 -0.92 1.15 4.38; C10 0.82 -0.17 3.91; H11 1.67 0.44 4.20; C12 0.88 -1.48 3.35; H13 1.78 -2.07 3.18; C14 -0.46 -1.91 3.14; H15 -0.76 -2.88 2.73; Ti(s) -1.56 0.72 -0.16; Ti(s) 1.26 -1.15 -0.15; N(s) 0.67 1.00 0.08; N(s) -0.91 -1.35 0.11; Ti(s) 0.28 3.15 0.12"}}, "doubts": ["Some of these results are doubtful; see the notes after them."], "notes_on_the_results": {"doubts": ["On a rigid slab the saddle has no imaginary mode, so its lowest one is left out of the rates."]}, "run_times": ["a search for a fragment's poses with the learned potential PET-MAD (111 atoms): 544 s on 16 vCPUs (AMD EPYC).", "a search for a step's saddles with the learned potential PET-MAD (111 atoms): 2,603 s on 16 vCPUs (AMD EPYC).", "rev-vdW-DF2 search for a saddle and its ends in our DFT code, with the learned potential PET-MAD choosing the steps, 2 runs (111 atoms): 989 to 1,709 s each on 16 vCPUs (AMD EPYC, Intel Xeon).", "rev-vdW-DF2 relaxation of a slab in our DFT code (96 atoms): 72 s on 16 vCPUs (Intel Xeon).", "rev-vdW-DF2 single point on a slab in our DFT code, with a search for lower electronic states, 2 runs (96 atoms): 53 to 339 s each on 16 vCPUs (AMD EPYC, Intel Xeon).", "r²SCAN+rVV10 single point on a slab in our DFT code, with a search for lower electronic states (96 atoms): 141 s on 16 vCPUs (AMD EPYC).", "optB88-vdW single point on a slab in our DFT code, with a search for lower electronic states (96 atoms): 53 s on 16 vCPUs (AMD EPYC).", "RPBE single point on a slab in our DFT code, with a search for lower electronic states (96 atoms): 125 s on 16 vCPUs (Intel Xeon).", "searches for saddles and their ends with a learned potential, and not DFT (111 atoms): 40 s on one shared H100.", "rev-vdW-DF2 single point on a slab in our DFT code, with a search for lower electronic states (111 atoms): 935 s on 32 vCPUs (Intel Xeon).", "r²SCAN+rVV10 single point on a slab in our DFT code, with a search for lower electronic states (111 atoms): 365 s on 32 vCPUs (AMD EPYC).", "optB88-vdW single point on a slab in our DFT code, with a search for lower electronic states (111 atoms): 276 s on 32 vCPUs (AMD EPYC).", "RPBE single point on a slab in our DFT code, with a search for lower electronic states (111 atoms): 206 s on 32 vCPUs (AMD EPYC).", "rev-vdW-DF2 force constants of an adsorbate by finite differences in our DFT code, 3 runs (111 atoms): 1,292 to 1,962 s each on 16 vCPUs (AMD EPYC, Intel Xeon)."]}